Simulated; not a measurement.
{"formula": "Zn4Te3Se", "space_group": "P-43m", "property": "point defect", "of": {"defect": "interstitial Se"}, "method": {"name": "HSE06 supercell at one k-point, with the atoms held where r²SCAN+rVV10 left them after a search in PBEsol, and corrected for its size", "program": "VASP 6.6.1, with our DFT code for the band gap and the permittivities, and pydefect 0.10.1 for the correction", "known_error": "This sort of defect wasn't checked systematically, but donors' levels deeper than 0.1 eV were 0.3 eV from measured ones on average, and anion vacancies' 0.5 eV."}, "notes": ["Charges from +2 to −2 were calculated, in a supercell of 48 atoms whose images lie 10.3 Å apart. There, at one mean-value k-point, away from Γ, VASP relaxed 16 defect structures with PBEsol, and then, with r²SCAN+rVV10, the best at each charge that the defect held. A relaxation stops, often at its first step in the second functional, once it is predicted to gain under 4 meV more in the first or 8 meV in the second, and that gain is counted. One that runs out of steps may have up to 50 meV left. The size correction (after Kumagai and Oba) uses a static permittivity of 10.2.", "Only its likeliest places were calculated, so a lower one may have been missed. Only the nearest neighbours are listed, so longer bonds may be left out.", "The remaining notes are on the crystal's structure and ground state.", "The gap in r²SCAN+rVV10 is typically 20 to 30% too narrow, by our tests.", "With spin–orbit coupling a gap in r²SCAN+rVV10 is usually too narrow, so it needn't be nearer the real one than the gap without."], "structure": {"cell": {"a": 5.974}, "sites": [["Zn", "4e", 0.2406, 0.2406, 0.2406], ["Te", "3c", 0, 0.5, 0.5], ["Se", "1a", 0, 0, 0]], "relaxed_in": "r²SCAN+rVV10", "starting_structure": "an ordered model of a disordered alloy, made by putting other elements into a structure from the Materials Project or the Crystallography Open Database and relaxing it with the learned potential PET-OMat"}, "values": {"host_band_gap_eV": 2.08, "stable_charges": [0], "transition_levels": []}, "ground_state": {"method": "r²SCAN+rVV10", "program": "our DFT code", "energy_above_hull_meV_per_atom": 18, "magnetic_order": "none"}, "notes_on_the_results": {"notes": ["VASP then ran HSE06 on five of the defect's structures and on the perfect cell, with the atoms held. Those are the states that were stable in r²SCAN or might become so, and the hybrid hasn't tested any other charge. The valence-band top is the perfect cell's highest level, moved by r²SCAN's step from its k-point to the true top, and the gap of 2.1 eV is HSE06's by our DFT code. These values leave out spin–orbit coupling, which narrows the ground state's gap by 0.24 eV.", "The defect is neutral at every Fermi level, with no level found in the gap. No positive state was found to be stable in the gap (though the crossing (+1/0) lies only 0.09 eV inside the valence band). No negative state was found to be stable in the gap (though the crossing (0/−2) lies only 0.21 eV inside the conduction band).", "Counting from the valence-band top, the study from r²SCAN+rVV10's energies, in the same gap, has no level in the gap.", "At a charge of 0, it has 1 Se at 2.33 Å and 2 Zn at 2.41 to 2.47 Å, and one Se atom has moved 1.2 Å away from it."]}, "run_times": {"this_property": ["Our DFT code, r²SCAN single point, 2 runs (8 atoms): 5 s (54 k-points) and 8 s (256 k-points) on 4 vCPUs (AMD EPYC 9R45).", "Our DFT code, r²SCAN single point with band energies, 3 runs (8 atoms): from 6 s (5×5×5 k-mesh, bands at 4 k-points) to 14 s (54 k-points, bands at 19 k-points) on 4 vCPUs, summing to 33 s.", "Our DFT code, HSE06 single point with band energies (8 atoms, 54 k-points, bands at 1 k-point): 15 s on 16 vCPUs (AMD EPYC).", "Our DFT code, r²SCAN DFPT Γ-point phonons, permittivity and Born charges with their ground state (8 atoms, 5×5×5 k-mesh, 5×5×5 k-mesh for the density and further k-points of its own for the field's response): 30 s on 16 vCPUs (AMD EPYC).", "pydefect, finite-size charge corrections, 26 runs: 2 to 4 s each on 4 vCPUs (Intel Xeon), summing to 59 s.", "Its runs, timed or not, include those on the perfect crystal, and the semilocal search for the defect's structures."]}}